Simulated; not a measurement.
{"formula": "Hf3NiSb7", "space_group": "Pnma", "property": "relaxed structure and formation energy", "method": {"name": "r²SCAN", "program": "dft", "known_error": "On compounds other than oxides and halides in our tests, it missed measured formation enthalpies by 0.06 eV per atom and volumes by 1.6% on average. Its competing phases and elements may have used any of our builds. Put on one zero, their energies agreed within 0.13 meV per atom in nine of ten, but about one magnetic run in fifty ended in another state."}, "notes": ["A learned potential took the relaxation's first steps, and DFT finished it. No distortion of lower symmetry was looked for, except any that an order of spins or orbitals brings, so the crystal may be unstable against one.", "The values with spin–orbit coupling rest on a further run, with no atom moved. All the others leave it out.", "The hull is built from a list of measured and predicted phases of these elements, in the same method. Most of those were relaxed by a learned potential and then loosely by DFT, which in a few left the potential's cell as it was.", "In our tests the cohesive energies of 22 transition metals missed by 0.4 eV per atom on average, and a compound carries its elements' errors in proportion.", "The states at the Fermi level are averaged over about 0.1 eV.", "A label such as Hf1 counts that element's sites, in the structure's order.", "The formation energy is relative to hcp Hf, ferromagnetic fcc Ni and rhombohedral Sb.", "Our list of phases has no other structure of this formula, so none was compared."], "structure": {"cell": {"a": 17.421, "b": 3.942, "c": 14.437}, "sites": [["Hf", "4c", 0.1073, 0.25, 0.0894], ["Hf", "4c", 0.1294, 0.25, 0.5294], ["Hf", "4c", 0.1527, 0.25, 0.8094], ["Ni", "4c", 0.062, 0.25, 0.3114], ["Sb", "4c", 0.2103, 0.25, 0.3148], ["Sb", "4c", 0.2525, 0.25, 0.978], ["Sb", "4c", 0.2722, 0.25, 0.6456], ["Sb", "4c", 0.4081, 0.25, 0.1749], ["Sb", "4c", 0.4291, 0.25, 0.4397], ["Sb", "4c", 0.4623, 0.25, 0.9232], ["Sb", "4c", 0.4777, 0.25, 0.7029]], "relaxed_in": "r²SCAN", "before_relaxation": {"source": "a calculated one from the Materials Project", "space_group": "Pnma", "cell": {"a": 17.502, "b": 3.952, "c": 14.545}, "sites": [["Hf", "4c", 0.1071, 0.25, 0.0903], ["Hf", "4c", 0.1294, 0.25, 0.5284], ["Hf", "4c", 0.153, 0.25, 0.8097], ["Ni", "4c", 0.0631, 0.25, 0.3108], ["Sb", "4c", 0.2104, 0.25, 0.3161], ["Sb", "4c", 0.2514, 0.25, 0.9789], ["Sb", "4c", 0.2717, 0.25, 0.6458], ["Sb", "4c", 0.4072, 0.25, 0.1749], ["Sb", "4c", 0.4286, 0.25, 0.4399], ["Sb", "4c", 0.4624, 0.25, 0.9242], ["Sb", "4c", 0.4784, 0.25, 0.7019]]}}, "values": {"formation_energy_eV_per_atom": -0.427, "energy_above_hull_meV_per_atom": 28, "cohesive_energy_eV_per_atom": 4.2, "band_gap_eV": 0.0, "states_at_fermi_level_per_eV_per_atom": 0.27, "unenhanced_sommerfeld_coefficient_mJ_per_K2_per_mol_of_atoms": 0.63, "density_g_per_cm3": 9.69, "volume_Å3_per_atom": 22.53, "magnetic_order": "none", "formation_energy_with_spin_orbit_eV_per_atom": -0.426, "band_gap_with_spin_orbit_eV": 0.0, "states_at_fermi_level_with_spin_orbit_per_eV_per_atom": 0.26, "dimensions_of_bonding": 3, "is_polar": false, "nearest_neighbours_Å": {"Ni–Sb": 2.58, "Hf–Sb": 2.94}, "neighbours": {"Hf1": "8 Sb at 2.96 to 3.13 Å and 1 Ni at 3.30 Å", "Hf2": "9 Sb (8 at 2.94 to 3.00 and 1 at 3.40 Å) and 1 Ni at 3.36 Å", "Hf3": "9 Sb at 2.96 to 3.15 Å", "Ni": "6 Sb (3 at 2.58, 2 at 2.61 and 1 at 2.69 Å) and 2 Hf at 3.30 and 3.36 Å", "Sb1": "1 Ni at 2.58 Å, 3 Hf (2 at 3.10 and 1 at 3.40 Å) and 4 Sb (2 at 3.14 and 2 at 3.15 Å)", "Sb2": "4 Hf (2 at 2.94, 1 at 2.99 and 1 at 3.00 Å) and 4 Sb (2 at 3.14 and 2 at 3.15 Å)", "Sb3": "4 Hf (2 at 2.99, 1 at 3.00 and 1 at 3.15 Å) and 4 Sb at 3.15 Å", "Sb4": "1 Ni at 2.69 Å and 4 Hf (2 at 2.95 and 2 at 2.96 Å)", "Sb5": "5 Hf (2 at 2.99, 2 at 3.08 and 1 at 3.13 Å) and 2 Sb at 3.28 Å", "Sb6 and Sb7": "2 Ni at 2.58 to 2.61 Å (98 to 99° apart), 3 Hf at 2.96 to 3.05 Å and 5 Sb at 3.19 to 3.31 Å"}, "shortest_distances_of_other_pairs_Å": {"Hf–Hf": 3.94, "Ni–Ni": 3.94}, "lowest_mixture_of_other_formulas": [{"formula": "HfSb2", "space_group": "Pnnm", "share_of_atoms": 0.614, "formation_energy_eV_per_atom": -0.47, "structure_is_from": "the Materials Project"}, {"formula": "Hf3Ni4Sb4", "space_group": "I-42m", "share_of_atoms": 0.25, "formation_energy_eV_per_atom": -0.67, "structure_is_from": "OQMD"}, {"formula": "Sb", "share_of_atoms": 0.136}], "energy_above_that_mixture_meV_per_atom": 28}, "notes_on_the_results": {"notes": ["The relaxed crystal is itself among the listed phases, one from the Materials Project, and the Materials Project or the COD lists a sample in its space group.", "No lower state came from starting with parallel spins."]}, "run_times": {"relaxation_and_ground_state": ["The learned potential PET-OMat, first guess at the structure, which DFT may not use (44 atoms): 13 s on 4 vCPUs (AMD EPYC).", "r²SCAN single point, 5 runs (44 atoms): from 22 s (40 k-points, light settings) to 49 s (108 k-points) on 16 vCPUs, summing to 3.1 min.", "r²SCAN relaxation (44 atoms, 60 k-points, 5 steps): 68 s on 16 vCPUs (AMD EPYC).", "r²SCAN single point with band energies (44 atoms, 60 k-points, bands at 82 k-points): 1.7 min on 16 vCPUs (AMD EPYC).", "r²SCAN single point with density of states (44 atoms, 24 k-points, 192-point k-mesh for the density of states): 62 s on 16 vCPUs (AMD EPYC).", "r²SCAN+SOC single point with density of states (44 atoms, 24 k-points, 192-point k-mesh for the density of states): 4.2 min on 16 vCPUs (AMD EPYC).", "Together these used 3.0 vCPU-hours."]}}